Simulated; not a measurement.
{"formula": "CaNiAs2O7", "space_group": "P2_1/c", "property": "relaxed structure and formation energy", "method": {"name": "r²SCAN+U (U = 2.4 eV on Ni)", "program": "dft", "known_error": "On oxides and halides with a U in our tests, it missed measured formation enthalpies by 0.03 eV per atom and volumes by 1% on average. Its competing phases and elements may have used any of our builds. Put on one zero, their energies agreed within 0.13 meV per atom in nine of ten, but about one magnetic run in fifty ended in another state."}, "notes": ["A learned potential took the relaxation's first steps, and DFT finished it. No distortion of lower symmetry was looked for, except any that an order of spins or orbitals brings, so the crystal may be unstable against one.", "The hull is built from a list of measured and predicted phases of these elements, in the same method. Most of those were relaxed by a learned potential and then loosely by DFT, which in a few left the potential's cell as it was.", "The energies of the metals with a U, and of O₂, F₂ and Cl₂, each have a shift that is fitted to measured formation enthalpies.", "A label such as As1 counts that element's sites, in the structure's order.", "The formation energy is relative to fcc Ca, Ni's fitted energy, black As (not its usual form) and O₂'s fitted energy.", "Our list of phases has no other structure of this formula, so none was compared.", "The relaxed crystal is itself among the listed phases, one from the Materials Project.", "In our tests on oxides of divalent Mn or Ni, the gap in r²SCAN with a U was mostly too narrow, by up to 1.8 eV.", "r²SCAN+U can choose the wrong magnetic order, or give one to a crystal that really has none."], "structure": {"cell": {"a": 7.338, "b": 8.93, "c": 9.3, "beta": 110.66}, "sites": [["Ca", "4e", 0.2438, 0.0636, 0.055], ["Ni", "4e", 0.3033, 0.0575, 0.6942], ["As", "4e", 0.0849, 0.7383, 0.7732], ["As", "4e", 0.4858, 0.6995, 0.0508], ["O", "4e", 0.0767, 0.6393, 0.6189], ["O", "4e", 0.1265, 0.2331, 0.6965], ["O", "4e", 0.1673, 0.5852, 0.2911], ["O", "4e", 0.2517, 0.6434, 0.9338], ["O", "4e", 0.3565, 0.1882, 0.5414], ["O", "4e", 0.4818, 0.083, 0.3028], ["O", "4e", 0.4965, 0.6191, 0.6003]], "relaxed_in": "r²SCAN+U (U = 2.4 eV on Ni)", "before_relaxation": {"source": "a calculated one from the Materials Project", "space_group": "P2_1/c", "cell": {"a": 7.425, "b": 9.068, "c": 9.431, "beta": 110.35}, "sites": [["Ca", "4e", 0.2452, 0.0655, 0.0626], ["Ni", "4e", 0.3024, 0.0578, 0.6953], ["As", "4e", 0.08, 0.739, 0.7661], ["As", "4e", 0.4821, 0.7014, 0.0471], ["O", "4e", 0.0701, 0.6393, 0.6105], ["O", "4e", 0.1307, 0.2324, 0.6996], ["O", "4e", 0.1558, 0.5823, 0.2825], ["O", "4e", 0.2519, 0.6425, 0.924], ["O", "4e", 0.3523, 0.1872, 0.5399], ["O", "4e", 0.4918, 0.0874, 0.3039], ["O", "4e", 0.4954, 0.6164, 0.5979]]}}, "values": {"formation_energy_eV_per_atom": -1.883, "energy_above_hull_meV_per_atom": 19, "band_gap_eV": 3.65, "gap_is_direct": false, "least_direct_gap_eV": 3.7, "density_g_per_cm3": 4.2, "volume_Å3_per_atom": 12.96, "magnetic_order": "antiferromagnetic", "kind_of_order_is_decided_in_this_method": true, "net_moment_μB_per_formula_unit": 0.0, "dimensions_of_bonding": 3, "is_polar": false, "nearest_neighbours_Å": {"As–O": 1.66, "Ni–O": 1.98, "Ca–O": 2.36}, "neighbours": {"Ca": "8 O at 2.36 to 2.81 Å", "Ni": "5 O at 1.98 to 2.04 Å", "As1 and As2": "4 O at 1.66 to 1.78 Å [AsO₄ tetrahedron, angles 99 to 119°]", "O1": "1 As at 1.67 Å and 2 Ca at 2.38 and 2.43 Å", "O2, O3 and O5": "1 As at 1.67 to 1.68 Å, 1 Ni at 1.98 to 2.04 Å (As–O–Ni 131 to 140°) and 1 Ca at 2.38 to 2.67 Å", "O4": "2 As at 1.75 and 1.78 Å (128° apart)", "O6": "1 As at 1.66 Å, 1 Ni at 2.01 Å (As–O–Ni 120°) and 1 Ca at 2.36 Å", "O7": "1 As at 1.68 Å, 1 Ni at 2.03 Å (As–O–Ni 118°) and 2 Ca at 2.39 and 2.81 Å"}, "shortest_distances_of_other_pairs_Å": {"Ca–Ni": 3.49, "Ca–Ca": 3.54}, "lowest_mixture_of_other_formulas": [{"formula": "Ni3(AsO4)2", "space_group": "Cmce", "share_of_atoms": 0.394, "formation_energy_eV_per_atom": -1.414, "structure_is_from": "the Materials Project"}, {"formula": "Ca2As2O7", "space_group": "P-1", "share_of_atoms": 0.333, "formation_energy_eV_per_atom": -2.371, "structure_is_by_analogy": true}, {"formula": "CaAs2O6", "space_group": "P-31m", "share_of_atoms": 0.273, "formation_energy_eV_per_atom": -2.034, "structure_is_from": "the Materials Project"}], "energy_above_that_mixture_meV_per_atom": 19}, "notes_on_the_results": {"notes": ["Through its 8 O, Ca shares edges with 2 Ca, 3 Ni and 1 As, and corners with 6 As. Through its 5 O, Ni shares edges with 3 Ca, and corners with 5 As. Through its 4 O, As1 shares corners with 4 Ca, 2 Ni and 1 As (As–O–As 128°). Through its 4 O, As2 shares an edge with 1 Ca, and corners with 2 Ca, 3 Ni and 1 As (As–O–As 128°).", "Occupations of the d shells' natural orbitals, out of 1 for each spin, with U = 2.4 eV on Ni: Ni, majority 1.00 × 3, 0.99 × 2 and minority 1.00 × 3, 0.15, 0.09.", "The band gap is indirect, from the zone-boundary point k = (0.5, 0.5, −0.5) to Γ. The least direct gap lies at Γ. Here k is in the reciprocal axes of the conventional cell."]}, "run_times": {"relaxation_and_ground_state": ["The learned potential PET-OMat, first guess at the structure, which DFT may not use (44 atoms): 9 s on 4 vCPUs (AMD EPYC).", "r²SCAN+U single point, 18 runs: from 13 s (44 atoms, 12 k-points, light settings) to 3.9 min (44 atoms, 72 k-points, spin-polarised) on 4 vCPUs, summing to 23 min.", "r²SCAN+U single point, 3 runs (spin-polarised): from 31 s (88 atoms, 8 k-points, light settings) to 1.7 min (44 atoms, 72 k-points) on 16 vCPUs, summing to 2.8 min.", "r²SCAN+U single point (44 atoms, 72 k-points, spin-polarised): 6 s on one H100 GPU.", "r²SCAN+U relaxation, 2 runs (44 atoms, 20 k-points): 23 s (9 steps) and 69 s (spin-polarised, 6 steps) on 16 vCPUs.", "r²SCAN+U single point with band energies, 2 runs (44 atoms, 72 k-points, spin-polarised): 90 s (bands at 11 k-points) and 1.9 min (bands at 54 k-points) on 16 vCPUs (AMD EPYC).", "Together these used 3.6 vCPU-hours and 6 s of an H100."]}}